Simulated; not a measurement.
{"layers_of": "PhEt", "formula": "C8H10", "series": "Only the coverage changes.", "abbreviations": {"PhEt": "ethylbenzene, C8H10"}, "face": "Ru(10-11)", "about": "Part of a network of reactions for the thermal atomic layer deposition of Ru on itself. The slab was cut from the crystal at rev-vdW-DF2's lattice (a = 2.711, c = 4.276 Å), and is 6.5 Å thick, with its lowest 50% of atoms held. In rev-vdW-DF2 its surface energy is 10% above that of the lowest face that was tried, (0001). In rev-vdW-DF2's tests of this slab with Cl, CO and an adatom, a finer k-mesh than the energies' moved an energy of adsorption by up to 0.02 eV (1.0%), a wider cell (where the site was the same) by 0.008 eV (0.4%), and more held layers by 0.09 eV (4.8%), where the percentages are of those energies' mean size.", "method": "Plane-wave PAW DFT in our DFT code. rev-vdW-DF2 made the structures and vibrations, from starts that learned potentials proposed, and r²SCAN+rVV10, optB88-vdW and RPBE are single points on those structures. optB88-vdW is close kin to rev-vdW-DF2, so their agreement shows little. RPBE has no dispersion, so it binds large fragments too weakly, to the slab and to each other. A star marks what is adsorbed. Energies are electronic, with no zero-point energy unless they say so. PET-MAD ran with D3 dispersion. The slab is Ru96, with its lowest 48 atoms held, in a cell of 1.59 nm² by 27.5 Å, with a dipole correction. Its k-mesh is 2×2 shifted for structures and 2×2 shifted for energies, which are extrapolated from a Gaussian smearing of 0.2 eV. Each energy had a search for lower electronic states. rev-vdW-DF2's also tested for a magnet, and the other methods have spin only where it found one. Each layer is the lowest that was found with every copy whole and touching the slab, and with no atom of the slab over about 1.8 Å from its site. It has to repeat with the cell, so an order that doesn't fit is missed. Copies may not come within bonding distance, of about 1.25 single bonds, except by metal, Si or B atoms, or as bare P. Nothing here tests a layer against breaking up, or against a compound of the film. The cell holds only a few copies, and some counts can't pack evenly in it. So where the binding jumps, and by how much, depends on the cell as well as on the ligand. ", "known_errors": ["Against 9 binding energies of H, O and small molecules on Ru, Rh and Ir, derived from measurements, the mean absolute error was 0.33 eV (29% of the mean size) in rev-vdW-DF2, 0.49 (43%) in r²SCAN+rVV10, 0.33 (29%) in optB88-vdW and 0.29 (25%) in RPBE. In rev-vdW-DF2, all of them were too strong. RPBE's error is mostly that of NH₃ and two alkanes, which it binds too weakly or not at all. In rev-vdW-DF2, 7 differences between them of over 0.2 eV (0.61 on average) were 25% off, and 100% had the right sign. So rev-vdW-DF2 missed our pass mark (0.2 eV and 25%, with differences under 50% off and 85% right in sign). Trends between faces are barely tested. No measured case had a halogen, a precursor or a large ligand, or was on Mo or a compound.", "Against the 7 densest layers seen in vacuum on Ru and Rh, the mean absolute error was 0.10 of a layer (17% of the mean size) in rev-vdW-DF2, 0.14 (23%) in r²SCAN+rVV10, 0.10 (17%) in optB88-vdW and 0.08 (14%) in RPBE. Ours end where one more molecule binds by under 30 kT, partly at assumed temperatures, and Cl's and Br's were 56% and 31% too dense in rev-vdW-DF2, though slow sticking may limit the measured ones. Against 2 measured falls of binding with coverage on Ru, the mean absolute error was 0.18 eV (41% of the mean size) in rev-vdW-DF2, 0.15 (34%) in r²SCAN+rVV10, 0.18 (40%) in optB88-vdW and 0.07 (16%) in RPBE. So rev-vdW-DF2 met our pass mark (20% in the layers, and 0.2 eV and 50% in the falls). No measured case was of a large ligand, or on Mo or a compound.", "For 42 random fragments and faces, a search twice as long from another seed differed by 0.010 eV a copy on average over 216 counts (4% of their mean change with coverage), and 0.24 at worst, where no atom of the slab had moved by over 0.8 Å. Where one had, it was 0.037 eV a copy on average over 69 counts (11% of their mean change with coverage), and 0.23 at worst.", "In 54 random cases with no spin in the narrower cells, VASP's r²SCAN+rVV10 gave the changes in a copy's mean energy with coverage within 0.011 eV of this program's on average (2.4% of their mean size), and 0.05 eV at worst."], "search": "At each count the learned potential PET-MAD began 48 to 96 relaxations, of ordered and random arrangements and of changes to the lowest. Another learned potential also ranked the lowest, with short anneals. DFT relaxed up to 5 of each count, and a lower one may exist.", "reaction": "PhEt(g) → PhEt*", "how_to_read": "A further copy's energy is the mean for those added since the row before. Structures have z from the clean slab's highest atom, and leave out H. Distances between copies leave out H.", "clean_face_in_rev-vdW-DF2": {"sides_Å": [[12.7, 0.0], [-2.29, 12.49]], "repeats_of_its_smallest_cell": 12, "work_function_eV": 5.2, "highest_atoms_Å": "Ru 9.62 9.63 -2.27; Ru 3.27 9.63 -2.27; Ru 7.88 7.54 -2.27; Ru 1.53 7.54 -2.27; Ru 6.15 5.46 -2.27; Ru 10.76 3.38 -2.27; Ru -0.20 5.46 -2.27; Ru 4.41 3.38 -2.27; Ru 9.03 1.30 -2.27; Ru 2.68 1.30 -2.27; Ru 5.00 11.71 -2.27; Ru -1.34 11.71 -2.27; Ru 10.48 7.14 -1.95; Ru 4.13 7.14 -1.95; Ru 8.74 5.06 -1.95; Ru 2.39 5.06 -1.95; Ru 7.01 2.98 -1.95; Ru 11.62 0.90 -1.95; Ru 0.66 2.98 -1.95; Ru 5.27 0.90 -1.95; Ru 7.60 11.31 -1.95; Ru 1.25 11.31 -1.95; Ru 5.87 9.23 -1.95; Ru -0.48 9.23 -1.95; Ru 7.91 9.29 -0.28; Ru 1.56 9.29 -0.28; Ru 6.17 7.21 -0.28; Ru -0.18 7.21 -0.28; Ru 4.44 5.12 -0.28; Ru 9.05 3.04 -0.28; Ru 10.79 5.12 -0.28; Ru 2.70 3.04 -0.28; Ru 7.32 0.96 -0.28; Ru 0.97 0.96 -0.28; Ru 3.29 11.37 -0.28; Ru 9.64 11.37 -0.28; Ru 10.48 8.91 0.00; Ru 4.13 8.91 0.00; Ru 8.74 6.83 0.00; Ru 2.39 6.83 0.00; Ru 7.01 4.74 0.00; Ru 11.62 2.66 0.00; Ru 0.66 4.74 0.00; Ru 5.27 2.66 0.00; Ru 9.89 0.58 0.00; Ru 3.54 0.58 0.00; Ru 5.86 10.99 0.00; Ru -0.49 10.99 0.00"}, "layers": [{"copies": 1, "per_nm²": 0.6, "each_further_copy_eV": {"rev-vdW-DF2": -2.85, "r²SCAN+rVV10": -3.29, "optB88-vdW": -2.59, "RPBE": -0.75, "range": "2.54 eV, 107% of their mean size (0.70 eV without RPBE)", "signs": "agree"}, "in_rev-vdW-DF2": {"copies_by_their_bonds": {"C to 1 Ru (×4); C to 2 Ru (×2)": 1}, "bonds_to_the_slab_Å": {"C–Ru": "2.15 to 2.46"}, "mean_bader_charge_e": -0.49, "work_function_eV": 4.45, "largest_move_of_a_slab_atom_Å": 0.14, "structure_Å": "C -1.64 9.68 4.37; C -1.22 9.60 2.90; C -1.53 10.87 2.15; C -0.61 11.97 2.15; C -1.08 13.34 1.92; C -2.48 13.62 1.67; C -3.44 12.50 1.66; C -2.95 11.15 1.89"}}, {"copies": 2, "per_nm²": 1.3, "each_further_copy_eV": {"rev-vdW-DF2": -2.64, "r²SCAN+rVV10": -3.03, "optB88-vdW": -2.48, "RPBE": -0.53, "range": "2.50 eV, 115% of their mean size (0.55 eV without RPBE)", "signs": "agree"}, "mean_of_all_copies_eV": {"rev-vdW-DF2": -2.74, "r²SCAN+rVV10": -3.16, "optB88-vdW": -2.53, "RPBE": -0.64}, "in_rev-vdW-DF2": {"copies_by_their_bonds": {"C to 1 Ru (×4); C to 2 Ru (×2)": 1, "C to 1 Ru (×6)": 1}, "bonds_to_the_slab_Å": {"C–Ru": "2.15 to 2.47"}, "to_the_nearest_other_copy_Å": "4.04", "mean_bader_charge_e": -0.49, "work_function_eV": 3.95, "largest_move_of_a_slab_atom_Å": 0.16, "structure_Å": "C -1.61 9.75 4.41; C -1.22 9.61 2.94; C -1.52 10.87 2.15; C -0.59 11.96 2.15; C -1.06 13.34 1.92; C -2.46 13.62 1.68; C -3.42 12.50 1.67; C -2.94 11.15 1.89; C 2.71 7.63 4.25; C 3.18 7.46 2.80; C 3.81 8.71 2.24; C 3.01 9.87 1.95; C 3.57 11.21 1.90; C 5.02 11.35 2.11; C 5.85 10.18 2.15; C 5.23 8.86 2.11"}}, {"copies": 3, "per_nm²": 1.9, "each_further_copy_eV": {"rev-vdW-DF2": -2.39, "r²SCAN+rVV10": -2.75, "optB88-vdW": -2.27, "RPBE": -0.19, "range": "2.56 eV, 135% of their mean size (0.48 eV without RPBE)", "signs": "agree"}, "mean_of_all_copies_eV": {"rev-vdW-DF2": -2.63, "r²SCAN+rVV10": -3.02, "optB88-vdW": -2.45, "RPBE": -0.49}, "in_rev-vdW-DF2": {"copies_by_their_bonds": {"C to 1 Ru (×4); C to 2 Ru (×2)": 1, "C to 1 Ru (×5); C to 2 Ru": 1, "C to 1 Ru (×6)": 1}, "bonds_to_the_slab_Å": {"C–Ru": "2.15 to 2.51"}, "to_the_nearest_other_copy_Å": "4.03 to 4.07", "mean_bader_charge_e": -0.55, "work_function_eV": 3.63, "largest_move_of_a_slab_atom_Å": 0.17, "structure_Å": "C -1.54 9.74 4.43; C -1.16 9.60 2.95; C -1.47 10.85 2.15; C -0.55 11.95 2.15; C -1.02 13.32 1.92; C -2.43 13.59 1.68; C -3.38 12.47 1.67; C -2.89 11.12 1.90; C 7.20 2.66 4.23; C 6.94 2.80 2.72; C 7.84 3.85 2.08; C 9.24 3.48 1.90; C 10.27 4.54 1.89; C 9.86 5.93 1.99; C 8.47 6.29 2.14; C 7.46 5.23 2.18; C 2.81 7.64 4.30; C 3.19 7.46 2.83; C 3.83 8.69 2.24; C 3.06 9.87 1.98; C 3.65 11.20 1.92; C 5.10 11.30 2.12; C 5.91 10.11 2.14; C 5.25 8.80 2.07"}}, {"copies": 4, "per_nm²": 2.5, "each_further_copy_eV": {"rev-vdW-DF2": -1.95, "r²SCAN+rVV10": -2.27, "optB88-vdW": -1.88, "RPBE": 1.12, "range": "3.39 eV, 188% of their mean size (0.39 eV without RPBE)", "signs": "differ, but only by RPBE's"}, "mean_of_all_copies_eV": {"rev-vdW-DF2": -2.46, "r²SCAN+rVV10": -2.84, "optB88-vdW": -2.3, "RPBE": -0.09}, "in_rev-vdW-DF2": {"copies_by_their_bonds": {"C to 1 Ru (×6)": 2, "C to 1 Ru (×5); C to 2 Ru": 2}, "bonds_to_the_slab_Å": {"C–Ru": "2.17 to 2.52"}, "to_the_nearest_other_copy_Å": "3.52", "mean_bader_charge_e": -0.58, "work_function_eV": 3.45, "largest_move_of_a_slab_atom_Å": 0.07, "structure_Å": "C -0.73 0.49 4.19; C -0.91 0.56 2.67; C -0.09 1.67 2.04; C 1.33 1.42 1.88; C 2.28 2.55 1.86; C 1.77 3.90 1.98; C 0.36 4.15 2.13; C -0.58 3.02 2.15; C 4.48 6.73 4.19; C 4.30 6.80 2.67; C 5.12 7.92 2.04; C 6.54 7.67 1.88; C 7.49 8.80 1.86; C 6.97 10.15 1.98; C 5.57 10.39 2.13; C 4.63 9.27 2.15; C -1.91 6.77 4.20; C -2.09 6.83 2.68; C -1.26 7.93 2.04; C 0.16 7.65 1.87; C 1.13 8.76 1.86; C 0.65 10.12 1.97; C -0.75 10.40 2.12; C -1.71 9.30 2.15; C 5.57 0.52 4.20; C 5.40 0.59 2.67; C 6.24 1.69 2.04; C 7.66 1.41 1.87; C 8.63 2.51 1.86; C 8.15 3.87 1.97; C 6.74 4.15 2.12; C 5.78 3.05 2.15"}}, {"copies": 5, "per_nm²": 3.2, "each_further_copy_eV": {"rev-vdW-DF2": 2.69, "r²SCAN+rVV10": 2.52, "optB88-vdW": 2.78, "RPBE": 4.77, "range": "2.25 eV, 71% of their mean size (0.26 eV without RPBE)", "signs": "agree"}, "mean_of_all_copies_eV": {"rev-vdW-DF2": -1.43, "r²SCAN+rVV10": -1.76, "optB88-vdW": -1.29, "RPBE": 0.89}, "in_rev-vdW-DF2": {"copies_by_their_bonds": {"C to 1 Ru (×5); C to 2 Ru": 2, "C to 2 Ru (×2); H to 1 Ru (×2)": 1, "C to 1 Ru (×3); C to 3 Ru": 1, "C to 1 Ru (×6)": 1}, "bonds_to_the_slab_Å": {"C–Ru": "2.10 to 2.50", "H–Ru": "1.79 to 1.82"}, "to_the_nearest_other_copy_Å": "2.93 to 3.15", "mean_bader_charge_e": -0.53, "work_function_eV": 3.45, "largest_move_of_a_slab_atom_Å": 0.15, "structure_Å": "C 1.87 4.40 6.35; C 0.91 4.87 5.25; C 1.62 5.10 3.94; C 1.56 4.16 2.94; C 2.26 4.30 1.67; C 3.19 5.45 1.55; C 3.16 6.46 2.61; C 2.42 6.27 3.76; C 11.37 9.12 5.32; C 12.30 8.48 4.30; C 11.63 7.82 3.11; C 12.43 7.08 2.13; C 11.87 5.81 1.71; C 10.45 5.60 1.80; C 9.62 6.77 2.15; C 10.27 7.71 3.04; C -0.81 12.99 4.44; C -0.44 13.41 3.01; C 0.36 12.36 2.28; C 1.76 12.55 2.20; C 2.71 11.46 1.94; C 2.16 10.13 1.82; C 0.73 9.97 1.77; C -0.20 11.05 2.08; C 6.08 8.90 4.28; C 5.68 9.15 2.82; C 6.68 10.02 2.09; C 7.96 9.42 1.81; C 9.16 10.25 1.76; C 9.07 11.67 1.93; C 7.78 12.30 2.10; C 6.59 11.43 2.20; C 6.53 4.82 4.74; C 6.07 5.25 3.34; C 6.50 4.24 2.30; C 7.91 4.18 2.08; C 8.65 2.95 1.84; C 7.86 1.75 1.81; C 6.43 1.80 1.89; C 5.71 3.03 2.12"}}], "denser_layers": "The search stopped once further copies bound over 3.5 eV more weakly than a lone one on PET-MAD. Beyond 4 in the cell further copies are unbound against PhEt(g) in every method, so those rows are forced packings. A real layer may saturate well before that.", "lower_structures": ["In rev-vdW-DF2, with 5 in the cell, a start in which a copy rose out of contact with the slab ended 2.28 eV a cell lower, so that layer is at best metastable."], "whether_the_methods_agree_on_further_copies": {"margin_eV": 0.05, "on_each_member's_sign": {"agree": 4, "disagree": 1}, "on_each_pair's_order": {"agree": 10, "disagree": 0}}, "run_times": ["a search for a fragment's layers with the learned potential PET-MAD (186 atoms): 2,708 s on 16 vCPUs (AMD EPYC).", "anneals by molecular dynamics, and relaxations with a learned potential, and not DFT, 5 runs (114 to 186 atoms): 83 to 110 s each on one shared H100.", "relaxations with a learned potential, and not DFT, 5 runs (114 to 186 atoms): 2 to 6 s each on one shared H100.", "rev-vdW-DF2 relaxation of a slab in our DFT code, 23 runs (96 to 186 atoms): 107 to 3,093 s each on 16 vCPUs (AMD EPYC, Intel Xeon).", "rev-vdW-DF2 single point on a slab in our DFT code, with a search for lower electronic states, 7 runs (96 to 186 atoms): 41 to 2,697 s each on 16 vCPUs (AMD EPYC, Intel Xeon).", "r²SCAN+rVV10 single point on a slab in our DFT code, with a search for lower electronic states, 6 runs (96 to 186 atoms): 284 to 1,370 s each on 16 vCPUs (AMD EPYC, Intel Xeon).", "optB88-vdW single point on a slab in our DFT code, with a search for lower electronic states, 6 runs (96 to 186 atoms): 58 to 163 s each on 16 vCPUs (AMD EPYC, Intel Xeon).", "RPBE single point on a slab in our DFT code, with a search for lower electronic states, 6 runs (96 to 186 atoms): 48 to 246 s each on 16 vCPUs (AMD EPYC, Intel Xeon)."]}